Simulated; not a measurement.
{"formula": "P2Se5", "space_group": "P2_1/c", "property": "an insulator's quasiparticle gap, as photoemission measures it", "method": {"name": "a repeat of G₀W₀, starting from the crystal as relaxed in r²SCAN+rVV10", "program": "VASP 6.6.1", "settings": {"start": "r²SCAN"}, "as_run": ["VASP couldn't repeat G₀W₀ from r²SCAN. Its runs for the basis gave no result. GW on this cell needed more memory than we give it."], "the_first_calculation_in_general": "One step of many-body perturbation theory corrects a starting functional's band edges for screened exchange and correlation. Excitons, phonons and spin–orbit coupling, which usually lower absorption edges, are left out. Started from r²SCAN it averaged 0.1 eV above 24 simple solids' measured gaps, and started from HSE06 0.3, scattering by 0.2. From r²SCAN, shallow filled d levels left gaps too narrow, by 1.4 eV in CuCl and 0.5 in ZnO, probably partly because our basis is incomplete. Our DFT code calculates the quasiparticle levels. Our own scripts extrapolate them in plane waves and k-points, interpolate the corrections onto the crystal's denser bands, and for heavy atoms may estimate spin–orbit coupling from its effect in r²SCAN."}, "values": {}, "structure": {"cell": {"a": 6.954, "b": 20.427, "c": 5.768, "beta": 113.88}, "sites": [["P", "4e", 0.2228, 0.0475, 0.2989], ["P", "4e", 0.2289, 0.1661, 0.7131], ["Se", "4e", 0.0563, 0.692, 0.1417], ["Se", "4e", 0.0667, 0.6058, 0.432], ["Se", "4e", 0.2303, 0.055, 0.693], ["Se", "4e", 0.4906, 0.6916, 0.872], ["Se", "4e", 0.4885, 0.6053, 0.157]], "relaxed_in": "r²SCAN+rVV10", "starting_structure": "a measured one from the Crystallography Open Database"}, "notes_on_the_results": {"notes": ["VASP couldn't repeat G₀W₀ from r²SCAN. Its runs for the basis gave no result. GW on this cell needed more memory than we give it.", "On its main run's k-points VASP gives 2.28 eV and our DFT code 2.26. VASP's figure is set aside, since the two codes' PAW files differ in so small a basis."]}, "run_times": {"this_calculation": ["VASP, G₀W₀@r²SCAN quasiparticle energies with their ground state, 2 runs (28 atoms, 2 k-points): 40 min (2,100 bands, 105 eV screening cutoff) and 55 min (1,980 bands, 100 eV screening cutoff) on 60 vCPUs.", "VASP, G₀W₀@r²SCAN quasiparticle energies with their ground state, out of memory (28 atoms, 2 k-points, 165 eV screening cutoff): 75 min on 60 vCPUs (Intel Xeon).", "Together these used 170 vCPU-hours."]}}